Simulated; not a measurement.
{"fragment": "MoO2Cl2", "formula": "MoO2Cl2", "face": "Mo(321)", "about": "Part of a network of reactions for the thermal atomic layer deposition of Mo on itself. The slab was cut from the crystal at rev-vdW-DF2's lattice (a = 3.149 Å), and is 8.2 Å thick, with its lowest 45% of atoms held. It has narrow (110) terraces, between close-packed steps. In rev-vdW-DF2's tests of this slab with Cl, CO and an adatom, a finer k-mesh than the energies' moved an energy of adsorption by up to 0.02 eV (0.9%), a wider cell (where the site was the same) by 0.010 eV (0.5%), and more held layers by 0.007 eV (0.4%), where the percentages are of those energies' mean size.", "method": "Plane-wave PAW DFT. rev-vdW-DF2 made the structures and vibrations, from starts that learned potentials proposed, and r²SCAN+rVV10, optB88-vdW and RPBE are single points on those structures. optB88-vdW is close kin to rev-vdW-DF2, so their agreement shows little, and RPBE has no dispersion, so it binds large fragments too weakly. A star marks what is adsorbed. Each fragment is alone in its cell on a clean face, where a film that grows is crowded and rough. Energies are electronic, with no zero-point energy unless they say so. The slab is Mo66, with its lowest 30 atoms held, in a cell of 1.11 nm² by 22.5 Å, with a dipole correction. Its k-mesh is 2×2 shifted for structures and 3×3 for energies, which are extrapolated from a Gaussian smearing of 0.2 eV. Each energy had a search for lower electronic states. rev-vdW-DF2's also tested for a magnet, and the other methods have spin only where it found one. Free molecules and solids were relaxed in rev-vdW-DF2 too, in cells and meshes of their own, and each method has one cutoff for them and the slab. Atoms count as bonded within 1.22 times the sum of their covalent radii plus 0.1 Å, and hollows of different stacking aren't told apart. Wavenumbers are with the slab held still, so by the reduced mass the stretch of a bond to one of its atoms is too low, by up to about half where that atom is much the lighter.", "search": "The learned potential PET-MAD relaxed 112 starts, which were made by bringing the free molecule down onto the face, and as that could put its centre on the slab, 72 more that were docked. It then tried 96 changes to the lowest. Another learned potential relaxed 144 more starts. DFT relaxed 5 of the proposed structures.", "known_errors": ["Against 9 binding energies of H, O and small molecules on Ru, Rh and Ir, derived from measurements, the mean absolute error was 0.33 eV (29% of the mean size) in rev-vdW-DF2, 0.49 (43%) in r²SCAN+rVV10, 0.33 (29%) in optB88-vdW and 0.29 (25%) in RPBE. In rev-vdW-DF2, all of them were too strong. RPBE's error is mostly that of NH₃ and two alkanes, which it binds too weakly or not at all. In rev-vdW-DF2, 7 differences between them of over 0.2 eV (0.61 on average) were 25% off, and 100% had the right sign. So rev-vdW-DF2 missed our pass mark (0.2 eV and 25%, with differences under 50% off and 85% right in sign). Trends between faces are barely tested. No measured case had a halogen, a precursor or a large ligand, or was on Mo or a compound.", "In all 26 whole reactions that were checked against tabulated enthalpies (of metal halides, carbonyls and RuO₄), all four methods put the way from the gaseous precursor to the film too far uphill, by a mean 1.6 to 1.9 eV a molecule (47% to 57% of the mean size). Their spread doesn't show this error, and how it's shared among the steps is unknown.", "A random 75 early fragments were searched again, about three times as hard and from another seed. In rev-vdW-DF2 that found a state over 0.1 eV lower (3% of a mean formation energy) in 6 of them, by at most 0.8 eV. The larger ones among them had had about 50 to 65 starts on PET-MAD, where later ones have 112."], "first_starts_that_became_something_else_on_PET-MAD": {"MoO2Cl* + Cl*": 41, "MoO2* + 2 Cl*": 24, "MoOCl* + Cl* + O*": 5, "MoOCl2* + O*": 1}, "adsorption_energy_eV": {"reaction": "MoO2Cl2(g) → MoO2Cl2*", "rev-vdW-DF2": -6.17, "r²SCAN+rVV10": -6.82, "optB88-vdW": -6.09, "RPBE": -4.15, "range": "2.67 eV, 46% of their mean size (0.73 eV without RPBE)", "signs": "agree"}, "formation_energy_eV": {"reaction": "Mo(solid) + 2 HCl(g) + 2 H2O(g) → MoO2Cl2* + 3 H2(g)", "rev-vdW-DF2": -6.67, "r²SCAN+rVV10": -7.13, "optB88-vdW": -6.94, "RPBE": -4.89, "range": "2.24 eV, 35% of their mean size (0.46 eV without RPBE)", "signs": "agree"}, "desorption": {"about": "Whole, by detailed balance with an ideal gas, assuming that every collision sticks with no barrier, on 15 sites a nm². It may react sooner. The adsorbate's atoms vibrate harmonically on a rigid slab, with imaginary modes and those under 50 cm⁻¹ raised to that, which understates the entropy of what is loosely bound.", "°C": [200, 300, 400], "rev-vdW-DF2_zero_point_change_on_adsorbing_eV": -0.0, "free_energy_of_adsorption_at_10_Pa_eV": {"rev-vdW-DF2": [-4.74, -4.45, -4.16], "r²SCAN+rVV10": [-5.38, -5.09, -4.81], "optB88-vdW": [-4.66, -4.37, -4.09], "RPBE": [-2.72, -2.43, -2.14]}, "log10_rate_constant_per_s": {"rev-vdW-DF2": [-46.7, -35.4, -27.5], "r²SCAN+rVV10": [-53.6, -41.1, -32.3], "optB88-vdW": [-45.9, -34.7, -26.9], "RPBE": [-25.2, -17.6, -12.4], "range": [28.4, 23.5, 19.9], "range_without_RPBE": [7.7, 6.4, 5.4]}}, "in_rev-vdW-DF2": {"bonded": "Mo to 6 Mo; Cl to 1 Mo; Cl to 2 Mo; O to 2 Mo (×2)", "bonds_to_the_slab_Å": {"Mo1–Mo(s)": [2.58, 2.75, 2.81, 2.91, 3.3, 3.42], "Cl2–Mo(s)": [2.52], "Cl3–Mo(s)": [2.52, 2.67], "O4–Mo(s)": [1.95, 2.13], "O5–Mo(s)": [2.05, 2.06]}, "own_bonds_Å": {"Mo1–Cl2": 2.48, "Mo1–Cl3": 2.51, "Mo1–O4": 2.07, "Mo1–O5": 2.08}, "bader_charge_e": -2.26, "bader_charges_e": {"Mo1": 1.04, "Cl2": -0.59, "Cl3": -0.59, "O4": -1.05, "O5": -1.07}, "work_function_eV": {"clean": 4.45, "with_it": 4.67}, "d_band_centre_of_the_bonded_atoms_when_clean_eV": -0.19, "largest_move_of_a_slab_atom_Å": 0.2, "wavenumbers_cm-1": "73 104 127 129 171 179 201 237 247 265 287 398 446 482 529", "poses_and_their_eV_above_it_on_the_structures_mesh": [["Mo to 6 Mo; Cl to 1 Mo; Cl to 2 Mo; O to 2 Mo (×2)", 0.0], ["Mo to 6 Mo; Cl to 1 Mo; Cl to 2 Mo; O to 2 Mo; O to 3 Mo", 0.03], ["Mo to 4 Mo; Cl to 2 Mo; Cl to 1 Mo; O to 2 Mo; O to 3 Mo", 0.12]], "structure_Å": "Mo1 0.00 0.00 0.98; Cl2 -0.55 2.27 1.82; Cl3 2.46 0.16 1.46; O4 -1.91 -0.56 1.53; O5 0.36 -2.04 1.22; Mo(s) -1.21 0.66 -1.46; Mo(s) 0.80 -1.19 -1.55; Mo(s) 1.77 1.24 -0.70; Mo(s) -0.22 3.04 -0.56; Mo(s) -3.19 -0.06 0.15; Mo(s) -1.35 -2.00 0.07; Mo(s) 3.78 -0.65 -0.70; Mo(s) 0.81 -3.68 0.09"}, "doubts": ["Some of these results are doubtful; see the notes after them."], "notes_on_the_results": {"doubts": ["In DFT 2 of its 5 starts didn't stay whole, and the lowest of those became MoO2Cl* + Cl*, so this minimum may be a high and short-lived one, whose energy is no guide to how strongly the face binds it."]}, "run_times": ["a search for a fragment's poses with the learned potential PET-MAD (71 atoms): 1,228 s on 16 vCPUs (AMD EPYC).", "relaxations with a learned potential, and not DFT (71 atoms): 34 s on one shared H100.", "rev-vdW-DF2 relaxation of a slab, 6 runs (66 to 71 atoms): 29 to 236 s each on 16 vCPUs (AMD EPYC).", "rev-vdW-DF2 single point on a slab, with a search for lower electronic states, 4 runs (66 to 71 atoms): 15 to 451 s each on 16 vCPUs (AMD EPYC).", "r²SCAN+rVV10 single point on a slab, with a search for lower electronic states, 2 runs (66 to 71 atoms): 109 to 201 s each on 16 vCPUs (AMD EPYC).", "optB88-vdW single point on a slab, with a search for lower electronic states, 2 runs (66 to 71 atoms): 31 to 66 s each on 16 vCPUs (AMD EPYC).", "RPBE single point on a slab, with a search for lower electronic states, 2 runs (66 to 71 atoms): 29 to 67 s each on 16 vCPUs (AMD EPYC).", "rev-vdW-DF2 force constants of an adsorbate by finite differences in the DFT code (71 atoms): 607 s on 16 vCPUs (AMD EPYC)."]}